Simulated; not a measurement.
{"formula": "Ca3CrN4", "space_group": "Pnma", "property": "Seebeck coefficient against doping and temperature", "of": {"carriers": "electrons"}, "method": {"name": "Boltzmann equation at a constant relaxation time, on r²SCAN's bands with spin–orbit coupling", "program": "The DFT code and BoltzTraP2 26.3.1", "known_error": "In our only tests with gaps over 1 eV in r²SCAN, on three oxides and TiCoSb, whose gaps reach 2.2 eV, it fell short of all 14 measured coefficients, typically by a third. Our checks add no k-points between the lines that a note describes, so a value can occasionally be off by several times what they show, above all where many bands cross near an edge, as in a supercell."}, "notes": ["Each mass is that of one parabolic band with as many electrons and the same conductivity or Seebeck coefficient.", "The values without an axis are for grains of all orientations side by side.", "While one sign of carrier conducts, the coefficient depends on how the relaxation time changes with energy, and not on its length. The second set of values has scattering in proportion to the density of states, which in doped crystals missed measurements by more, nearly always falling short, and sometimes had the wrong sign.", "The highest power factor is sought among the dopings of 10¹⁷ to 10²¹ per cm³ that give the coefficient the carriers' own sign, and leave the Fermi level within 0.5 eV of the gap.", "Doping only moves the Fermi level in the static crystal's bands, which is crude at 10²¹ per cm³. Phonon drag and polarons are left out, and whether the crystal can be so doped or so heated isn't calculated.", "The remaining notes are on the crystal's structure and ground state.", "The gap in r²SCAN is typically 20 to 30% too narrow, by our tests."], "values": {"net_doping_per_cm3": [1e+18, 1e+19, 1e+20, 1e+21], "seebeck_coefficient_microvolt_per_K": {"300 K": [-579, -381, -192, -59], "600 K": [-669, -471, -277, -110], "900 K": [-722, -524, -328, -146]}, "seebeck_coefficient_with_scattering_by_density_of_states_microvolt_per_K": {"300 K": [-536, -339, -152, -21], "600 K": [-615, -417, -222, -52], "900 K": [-662, -463, -267, -83]}, "seebeck_coefficient_by_axis_microvolt_per_K": {"a": {"300 K": [-576, -379, -190, -61], "600 K": [-671, -473, -279, -117], "900 K": [-727, -529, -332, -152]}, "b": {"300 K": [-588, -390, -199, null], "600 K": [-681, -482, -288, null], "900 K": [-730, -532, -335, null]}, "c": {"300 K": [-575, -378, -188, -48], "600 K": [-658, -460, -264, -93], "900 K": [-709, -510, -314, -133]}}, "conductivity_over_relaxation_time_1e18_per_ohm_m_s": {"300 K": [0.015, 0.15, 1.5, 13], "600 K": [0.014, 0.14, 1.4, 12], "900 K": [0.012, 0.12, 1.2, 10]}, "conductivity_over_relaxation_time_by_axis_1e18_per_ohm_m_s": {"a": {"300 K": [0.019, 0.19, 1.9, 17], "600 K": [0.018, 0.18, 1.8, 16], "900 K": [0.016, 0.16, 1.6, 14]}, "b": {"300 K": [0.011, 0.11, 1.1, 11], "600 K": [0.011, 0.11, 1.1, null], "900 K": [0.0099, 0.099, 0.98, null]}, "c": {"300 K": [0.014, 0.14, 1.4, 11], "600 K": [0.013, 0.13, 1.2, 9.8], "900 K": [0.01, 0.1, 1.0, 8.2]}}, "undoped_seebeck_coefficient_microvolt_per_K": {"900 K": -32}, "undoped_seebeck_coefficient_with_scattering_by_density_of_states_microvolt_per_K": {"900 K": -166}, "undoped_seebeck_coefficient_by_axis_microvolt_per_K": {"a": {"900 K": 13}, "b": {"900 K": null}, "c": {"900 K": -551}}, "undoped_conductivity_over_relaxation_time_1e18_per_ohm_m_s": {"900 K": 0.00014}, "undoped_conductivity_over_relaxation_time_by_axis_1e18_per_ohm_m_s": {"a": {"900 K": 0.00019}, "b": {"900 K": 0.00014}, "c": {"900 K": 8.1e-05}}, "undoped_carriers_of_each_sign_per_cm3": {"900 K": 5900000000000000.0}, "fermi_level_above_the_conduction_band_bottom_eV": {"300 K": [-0.11, -0.05, 0.02, 0.17], "600 K": [-0.28, -0.16, -0.03, 0.15], "900 K": [-0.47, -0.29, -0.1, 0.12]}, "conductivity_mass_in_electron_masses": {"300 K": [1.9, 1.9, 1.9, 2.2], "600 K": [2.0, 2.0, 2.1, 2.3], "900 K": [2.3, 2.3, 2.4, 2.7]}, "seebeck_mass_in_electron_masses": {"300 K": [1.9, 1.9, 1.9, 2.0], "600 K": [2.0, 2.0, 2.0, 2.0], "900 K": [2.0, 2.0, 2.0, 2.0]}, "highest_power_factor_over_relaxation_time_1e10_W_per_m_K2_s": {"300 K": 5.8, "600 K": 15, "900 K": 22}, "doping_at_that_power_factor_per_cm3": {"300 K": 2e+20, "600 K": 6e+20, "900 K": 8e+20}, "seebeck_coefficient_at_that_power_factor_microvolt_per_K": {"300 K": -139, "600 K": -143, "900 K": -165}, "gap_of_these_bands_eV": 1.76}, "structure": {"cell": {"a": 7.024, "b": 8.342, "c": 7.388}, "sites": [["Ca", "4c", 0.1451, 0.25, 0.0559], ["Ca", "8d", 0.0583, 0.5442, 0.28], ["Cr", "4c", 0.2127, 0.25, 0.5089], ["N", "4c", 0.1925, 0.25, 0.7454], ["N", "4c", 0.4879, 0.25, 0.0826], ["N", "8d", 0.1686, 0.5773, 0.9488]], "relaxed_in": "r²SCAN", "starting_structure": "a calculated one from the Alexandria database"}, "ground_state": {"method": "r²SCAN", "program": "dft", "energy_above_hull_meV_per_atom": 61, "magnetic_order": "none"}, "notes_on_the_results": {"notes": ["The bands have a gap of 1.76 eV, against a gap of 1.76 eV without spin–orbit coupling.", "Within 0.3 eV of their bottom, the conduction bands have minima at Γ (one valley) and at the zone-boundary point k = (0, 0.5, 0.5) (one valley, 0.20 eV higher). Here k is in the reciprocal axes of the conventional cell. Valleys with a barrier of under 15 meV between them count as one. Where two bands cross, the interpolation can make the crossing look like a valley.", "The sums count the calculated bands' states within 1.2 eV of the band edges, with BoltzTraP2's limit on the Fermi function's argument (fd._FD_XMAX) set to 60. For the second set, our script finds the mean squared velocity at each energy in bins of 0.005 meV, on up to eight randomly shifted k-meshes.", "BoltzTraP2 interpolated the bands from 210 k-points that symmetry leaves distinct, and misses further points near the edges by about 2 meV. The crystal's lattice planes lie up to 8.3 Å apart, so each k-point near a band edge was put on a line of 12 across the zone, at right angles to those planes. As a check, the sums were repeated with lines of half as many, and with a Fourier series that is smoother from one line to the next, each time with other random shifts. That changes the given tables of Seebeck coefficients and conductivities by 5% or less, with a coefficient's size taken as at least 86 μV/K and at most 500. Any that it changes by over 5%, or doesn't give, is null, as is an axis's coefficient wherever its conductivity is. So is any mass or power factor that rests on one, or itself changes by over 10%, or whose best doping isn't settled.", "The undoped values hang on the gap, and the coefficient above all on the assumption that electrons and holes have the same relaxation time. At 900 K they hold only for a perfect crystal, since a real one's defects can outnumber so few carriers. At 300 and 600 K so few carriers cross the gap that they aren't given.", "The remaining notes are on the crystal's structure and ground state.", "The crystal lies 61 meV per atom above another structure of this formula, one built by analogy with a form of Sr₃CrN₄, in space group Pbca."]}, "run_times": {"this_property": ["r²SCAN+SOC single point with band energies, 2 runs (32 atoms, 24 k-points): 66 s (bands at 26 k-points) and 81 s (bands at 82 k-points) on 16 vCPUs (Intel Xeon).", "r²SCAN+SOC single point with band energies (32 atoms, 24 k-points, bands at 136 k-points): 8.0 min on 16 vCPUs (Intel Xeon).", "BoltzTraP2, band interpolation and Boltzmann transport, 3 runs (32 atoms, 20 bands): from 17 s to 17 s (both of those: 210 irreducible k-points) on 4 vCPUs (AMD EPYC), summing to 51 s.", "BoltzTraP2, band interpolation and search for valleys (32 atoms, 20 bands, 80 irreducible k-points): 2 s on 4 vCPUs (AMD EPYC).", "Together these used 2.8 vCPU-hours."]}}